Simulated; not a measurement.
{"formula": "Ag2HgSnSe2S2", "space_group": "C2", "property": "piezoelectric response", "method": {"name": "r²SCAN+rVV10, from the Berry phases and stresses of strained cells, the Born charges and the vibrations at Γ, at 0 K, with the response to a field in r²SCAN", "program": "dft", "known_error": "In our tests of r²SCAN on three crystals like wurtzite, d₃₃ was 2 to 20% from the measured one, and a soft crystal's coefficients, or those whose electrons' and atoms' parts largely cancel, can be much further off."}, "notes": ["The coefficients are the independent ones of one domain, in Voigt's notation, with x along a and y in the plane of a and b. e is for a held strain, and d for a free crystal.", "The values leave out spin–orbit coupling.", "The remaining notes are on the crystal's structure and ground state.", "The ground state's two gaps alone don't show whether spin–orbit coupling has inverted the bands.", "r²SCAN+rVV10 puts Cu's and Ag's filled d levels too high, so such a compound's gap is typically 0.6 to 1.1 eV too narrow, and can close."], "caution": "Some of these results are doubtful; see the notes after them.", "structure": {"cell": {"a": 13.387, "b": 5.805, "c": 5.874, "beta": 115.57}, "sites": [["Ag", "4c", 0.2461, 0, 0.2892], ["Hg", "2a", 0, 0.5574, 0], ["Sn", "2b", 0, 0.0417, 0.5], ["Se", "4c", 0.1333, 0.7854, 0.8562], ["S", "4c", 0.1157, 0.2676, 0.3624]], "relaxed_in": "r²SCAN+rVV10", "starting_structure": "a calculated one from the Open Quantum Materials Database"}, "values": {"largest_longitudinal_e_C_per_m2": null, "largest_longitudinal_d_pC_per_N": null, "largest_shear_d_pC_per_N": null, "size_of_hydrostatic_d_pC_per_N": null, "largest_longitudinal_g_mV_m_per_N": null, "largest_thickness_coupling_k2_percent": null, "largest_shear_thickness_coupling_k2_percent": null, "largest_clamped_film_e31f_C_per_m2": null, "largest_harvesting_figure_GPa": null, "e_C_per_m2": null, "d_pC_per_N": null}, "ground_state": {"method": "r²SCAN+rVV10", "program": "dft", "energy_above_hull_meV_per_atom": 29, "magnetic_order": "none"}, "notes_on_the_results": {"notes": ["The numbers that follow are only as calculated, and are too unsure to count as results. In r²SCAN+rVV10 the least direct gap is only 0.20 eV, which is too small for us to rely on the response to a field.", "Piezoelectric stress coefficients, with x along a and y in the plane of a and b: e₁₄ = −0.24, e₁₆ = 0.29, e₂₁ = −0.04, e₂₂ = −0.34, e₂₃ = −0.61, e₂₅ = −0.25, e₃₄ = 0.01 and e₃₆ = −0.32 C/m². Strain coefficients, for a free crystal, as calculated but too unsure to count: d₁₄ = −13.5, d₁₆ = 15.2, d₂₁ = 6.0, d₂₂ = −5.2, d₂₃ = −8.0, d₂₅ = −16.9, d₃₄ = −0.8 and d₃₆ = −17.6 pC/N.", "Elastic constants, with the atoms free and no field: C₁₁ = 55.2, C₁₂ = 34.9, C₁₃ = 32.4, C₂₂ = 47.4, C₂₃ = 39.3, C₃₃ = 63.5, C₄₄ = 16.9, C₅₅ = 11.0, C₆₆ = 18.2, C₁₅ = −4.4, C₂₅ = −0.8, C₃₅ = 5.4 and C₄₆ = −1.1 GPa.", "The longitudinal e is largest in size along (x, y, z) = (0.33, 0.71, 0.63), at −0.48 C/m². Of that, +0.70 comes from the electrons with the atoms held, and −1.18 from the atoms' shifts.", "A plate's most nearly longitudinal thickness vibration has a coupling k² of up to 2.5%, with the plate's normal along (x, y, z) = (0.34, 0.75, 0.56). Along it, the static permittivity with the cell held is 17.1, and the stiffness against stretching is 62 GPa. A shear thickness vibration's k² is up to 8.3%, with the normal along (x, y, z) = (−0.88, 0.00, 0.47).", "In a film that its substrate holds in the plane, the transverse coefficient e₃₁,f, which is the charge on its faces for a stretch in the plane, is up to 0.63 C/m² in size, with the film's normal along (x, y, z) = (−0.70, 0.62, 0.36). The harvesting figure e₃₁,f²/ε is up to 2.9 GPa, with the normal along (x, y, z) = (−0.72, 0.60, 0.34), where the film's relative permittivity is 15.7.", "In size, the largest longitudinal d is 12.4 pC/N, along (x, y, z) = (−0.74, 0.54, 0.41). The largest voltage coefficient g of a plate with electrodes on its faces, which is d over the free crystal's permittivity, both along its normal, is 84.4 mV m/N, along (x, y, z) = (−0.78, 0.51, 0.36). The largest shear coefficient of any cut is 24.7 pC/N in size, with the field along (x, y, z) = (−0.85, 0.00, 0.52), and the shear in a plane that contains the field. The hydrostatic coefficient is too unsure to count as a result, since a small error in the forces would change it by more than a quarter. For a field along the polar axis, in whichever sense gives the larger result, the least of the three principal strain coefficients is −10.0 pC/N.", "Those oversensitive figures came out as follows: the hydrostatic coefficient 7.3 pC/N."]}, "run_times": {"this_property": ["r²SCAN+rVV10 finite-difference Γ-point phonons with their ground state (8 atoms, 200 k-points): 4.6 min on 16 vCPUs (AMD EPYC).", "r²SCAN DFPT permittivity and Born charges with their ground state, 2 runs (8 atoms): 38 min (720 k-points, 4,896-point k-mesh for the field's response in a reduced basis) and 2.7 h (200 k-points, 9,600-point k-mesh for the field's response in a reduced basis) on 32 vCPUs.", "r²SCAN+rVV10 single point with Berry-phase polarisation, 9 runs (8 atoms, 8×8×8 k-mesh): 39 s to 2.6 min each on 16 vCPUs, summing to 13 min.", "Together these used 112 vCPU-hours."]}}